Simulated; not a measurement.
{"material": "AlN with Hf on 2.08% of the cation sites and C on 2.08% of the anion sites, stress-free", "series": ["AlN with 1 X on cation sites and 1 C on anion sites, in a cell of 48 formula units, stress-free: the element X changes", "Wurtzites with 1 Hf on cation sites and 1 C on anion sites, in a cell of 48 formula units, stress-free: the host changes", "AlN with n Hf on cation sites and n C on anion sites, in a cell of 48 formula units, stress-free: the number n changes"], "method": "Plane-wave PAW DFT in our DFT code, with static nuclei, in a neutral periodic cell of 48 formula units, Al47HfCN47. Structures were searched with the learned potential PET-MAD, which also proposed the steps, and relaxed on r²SCAN+rVV10's forces at the k-point (¼, ¼, ¼). Values in r²SCAN, PBEsol and LDA are each relaxed again in that functional, on its own lattice, and HSE06's are single points on the r²SCAN+rVV10 structures. Energies, gaps and charges are taken on four k-points that include Γ, after a search for lower electronic states, which also tries spin in the main method, and in the others if the gap is narrow. A gap is between the last filled and the first empty level there, a defect's included. The smooth cutoff is centred at 570 eV, or 510 eV in HSE06. The cell's size and c/a are free, and it keeps its hexagonal or cubic shape. The cations are in one fixed quasi-random arrangement. Coordinations are Hoppe's effective ones, with their weighted bond lengths. PET-MAD tried each compensating vacancy or guest anion on each site in turn, separately in each stress-free phase. The layered structure is the wurtzite's own cell, relaxed with each column's mean buckling held at zero, so it needn't be a minimum. Rock salt and zinc blende have a quasi-random arrangement of their own. Two cells' levels are lined up by the mean electrostatic potential at their N atoms. There is no vibrational, surface or interface energy.", "known_errors": ["The checks against measurements give mean differences, for r²SCAN+rVV10 unless another method is named. Our marks were set beforehand. A value's is in brackets, and changes between compositions or stresses have to be within 50% of their size, with 80% going the right way.", "The lattice constant a, against AlScN and GaScN films: 0.8% off on 13 values (mark 1%); the changes are 31% off; 9 of 9 go the right way. This met our marks.", "The ratio c/a, against AlScN, AlBN, GaScN and ZnMgO films: 0.9% off on 20 values (mark 1.5%); the changes are 33% off; 12 of 12 go the right way. This met our marks.", "The HSE06 gap, against AlScN, AlBN, AlYN and ZnMgO films: 12% off on 13 values (mark 10%); the changes are 39% off; 7 of 8 go the right way. This missed our marks.", "The dopant's share past which rock salt is lower than wurtzite, against where it first appears in films: 33% off on 4 values (mark 25%). This missed our marks. It's 49% against 35 to 40% in AlScN, 37% against 58% in ZnMgO, and 19% against 30% in AlCrN.", "Other dopants weren't checked, nor the effects of vacancies or strain.", "VASP's r²SCAN+rVV10 differs by 1% on 7 energies (of 339 meV per formula unit on average).", "In undoped crystals, on 33 energies (of 350 meV per formula unit on average), the differences from the RPA are 3% for r²SCAN+rVV10, 5% for r²SCAN, 9% for PBEsol, 6% for LDA and 4% for HSE06.", "A doped cell's stress-free phases are searched twice, the second time harder. So a lower form may remain.", "Another quasi-random arrangement of the dopants changed 36 energies between phases by 5% on average, and 27 meV per formula unit at most."], "energy_over_the_wurtzite_phase_meV_per_formula_unit": {"layered hexagonal (held flat)": {"r²SCAN+rVV10": 208.5, "r²SCAN": 218.3, "PBEsol": 175.1, "LDA": 171.9, "HSE06": 207.1, "methods_agree_on_the_sign": "yes"}, "rock salt": {"r²SCAN+rVV10": 303.6, "r²SCAN": 345.1, "PBEsol": 210.0, "LDA": 196.6, "HSE06": 294.1, "methods_agree_on_the_sign": "yes"}, "zinc blende": {"r²SCAN+rVV10": 55.4, "r²SCAN": 55.5, "PBEsol": 51.3, "LDA": 51.7, "HSE06": 60.9, "methods_agree_on_the_sign": "yes"}}, "lowest_of_these": {"r²SCAN+rVV10": "wurtzite", "r²SCAN": "wurtzite", "PBEsol": "wurtzite", "LDA": "wurtzite", "HSE06": "wurtzite"}, "changes": {"from": "AlN, stress-free", "the layered hexagonal (held flat) phase's energy over the wurtzite phase's, in meV per formula unit": {"r²SCAN+rVV10": -8.9, "r²SCAN": -9.1, "PBEsol": -9.6, "LDA": -9.3, "HSE06": -8.8, "methods_agree_on_the_sign": "yes"}, "the rock salt phase's energy over the wurtzite phase's, in meV per formula unit": {"r²SCAN+rVV10": 2.7, "r²SCAN": 2.9, "PBEsol": 1.3, "LDA": 2.6, "HSE06": 3.7, "methods_agree_on_the_sign": "too close to tell"}, "the zinc blende phase's energy over the wurtzite phase's, in meV per formula unit": {"r²SCAN+rVV10": 7.5, "r²SCAN": 7.2, "PBEsol": 6.8, "LDA": 6.6, "HSE06": 8.6, "methods_agree_on_the_sign": "yes"}, "the wurtzite phase's gap, in eV": {"r²SCAN+rVV10": -0.57, "r²SCAN": -0.56, "PBEsol": -0.37, "LDA": -0.63, "HSE06": -0.53, "methods_agree_on_the_sign": "yes"}, "the wurtzite phase's last filled and first empty levels, in eV": {"HSE06": [0.49, -0.04]}}, "phases": {"wurtzite": {"search": "PET-MAD relaxed 91 starts, of which 91 kept this phase, and r²SCAN+rVV10 refined 6.", "r²SCAN+rVV10": {"a_A": 3.121, "c_A": 4.966, "c_over_a": 1.591, "mean_u": 0.384, "least_and_most_buckling_of_a_column_A": [0.4, 0.59], "volume_per_cation_site_A3": 20.95, "by_element": {"Al": {"coordination": 4.0, "bond_A": 1.893, "bader_charge_e": 2.5}, "Hf": {"coordination": 4.1, "bond_A": 2.068, "bader_charge_e": 2.36}, "N": {"coordination": 4.0, "bond_A": 1.894, "bader_charge_e": -2.48}, "C": {"coordination": 4.0, "bond_A": 1.947, "bader_charge_e": -3.04}}}, "r²SCAN": {"a_A": 3.125, "c_A": 4.973}, "PBEsol": {"a_A": 3.131, "c_A": 4.974}, "LDA": {"a_A": 3.106, "c_A": 4.936}, "gap_eV": {"r²SCAN+rVV10": 4.32, "r²SCAN": 4.34, "PBEsol": 3.74, "LDA": 3.79, "HSE06": 5.1}, "lowest_sites_found": [{"what": "C", "bonded_sites": ["Al", "Al", "Al", "Al"], "nearest_dopant_A": 3.1}]}, "layered hexagonal (held flat)": {"r²SCAN+rVV10": {"a_A": 3.301, "c_A": 4.161, "c_over_a": 1.261, "mean_u": 0.5, "least_and_most_buckling_of_a_column_A": [0.0, 0.0], "volume_per_cation_site_A3": 19.63, "by_element": {"Al": {"coordination": 4.7, "bond_A": 1.948, "bader_charge_e": 2.53}, "Hf": {"coordination": 4.9, "bond_A": 2.085, "bader_charge_e": 2.31}, "N": {"coordination": 4.7, "bond_A": 1.95, "bader_charge_e": -2.51}, "C": {"coordination": 4.8, "bond_A": 1.983, "bader_charge_e": -2.94}}}, "r²SCAN": {"a_A": 3.304, "c_A": 4.167}, "PBEsol": {"a_A": 3.312, "c_A": 4.167}, "LDA": {"a_A": 3.287, "c_A": 4.127}, "gap_eV": {"r²SCAN+rVV10": 3.85, "r²SCAN": 3.87, "PBEsol": 3.18, "LDA": 3.38, "HSE06": 4.58}, "last_filled_and_first_empty_levels'_shifts_from_the_wurtzite_phase_eV": {"HSE06": [0.84, 0.31]}}, "rock salt": {"search": "PET-MAD relaxed 91 starts, of which 91 kept this phase, and r²SCAN+rVV10 refined 4.", "r²SCAN+rVV10": {"a_A": 4.055, "volume_per_cation_site_A3": 16.67, "by_element": {"Al": {"coordination": 6.0, "bond_A": 2.024, "bader_charge_e": 2.54}, "Hf": {"coordination": 6.0, "bond_A": 2.122, "bader_charge_e": 2.34}, "N": {"coordination": 6.0, "bond_A": 2.026, "bader_charge_e": -2.53}, "C": {"coordination": 5.9, "bond_A": 2.03, "bader_charge_e": -2.94}}}, "r²SCAN": {"a_A": 4.06}, "PBEsol": {"a_A": 4.066}, "LDA": {"a_A": 4.031}, "gap_eV": {"r²SCAN+rVV10": 4.01, "r²SCAN": 4.03, "PBEsol": 3.42, "LDA": 3.4, "HSE06": 4.8}, "last_filled_and_first_empty_levels'_shifts_from_the_wurtzite_phase_eV": {"HSE06": [0.63, 0.32]}, "lowest_sites_found": [{"what": "C", "bonded_sites": ["Al", "Al", "Al", "Al", "Al", "Hf"], "nearest_dopant_A": 2.0}]}, "zinc blende": {"search": "PET-MAD relaxed 91 starts, of which 91 kept this phase, and r²SCAN+rVV10 refined 5.", "r²SCAN+rVV10": {"a_A": 4.382, "volume_per_cation_site_A3": 21.03, "by_element": {"Al": {"coordination": 4.0, "bond_A": 1.895, "bader_charge_e": 2.49}, "Hf": {"coordination": 4.0, "bond_A": 2.038, "bader_charge_e": 2.17}, "N": {"coordination": 4.0, "bond_A": 1.896, "bader_charge_e": -2.48}, "C": {"coordination": 3.9, "bond_A": 1.946, "bader_charge_e": -2.66}}}, "r²SCAN": {"a_A": 4.387}, "PBEsol": {"a_A": 4.392}, "LDA": {"a_A": 4.358}, "gap_eV": {"r²SCAN+rVV10": 3.15, "r²SCAN": 3.19, "PBEsol": 2.57, "LDA": 2.6, "HSE06": 3.73}, "last_filled_and_first_empty_levels'_shifts_from_the_wurtzite_phase_eV": {"HSE06": [0.11, -1.27]}, "lowest_sites_found": [{"what": "C", "bonded_sites": ["Al", "Al", "Al", "Hf"], "nearest_dopant_A": 1.9}]}}, "r²SCAN+rVV10_structure_of_the_wurtzite_phase": {"cell_A": [[9.364, 0.0, 0.0], [0.0, 10.813, 0.0], [0.0, 0.0, 9.933]], "fractional_positions": {"Al": "0.9997 0.0000 0.9996; 0.1663 0.2508 0.9997; 0.0010 0.1661 0.2493; 0.1653 0.4192 0.2502; 0.9946 0.9997 0.5025; 0.1631 0.2567 0.5020; 0.9998 0.1669 0.7512; 0.1666 0.4176 0.7511; 0.9995 0.4999 0.0003; 0.1663 0.7493 0.9997; 0.9982 0.6649 0.2503; 0.1584 0.9120 0.2464; 0.9976 0.4996 0.5012; 0.1624 0.7440 0.5021; 0.9991 0.6663 0.7512; 0.1670 0.9165 0.7509; 0.3333 0.0002 0.0103; 0.5004 0.2508 0.9997; 0.3333 0.1763 0.2464; 0.5014 0.4192 0.2502; 0.5035 0.2567 0.5021; 0.3333 0.1669 0.7507; 0.5000 0.4176 0.7511; 0.3333 0.5003 0.0011; 0.5004 0.7493 0.9997; 0.3333 0.6677 0.2496; 0.5083 0.9120 0.2464; 0.3333 0.5009 0.5000; 0.5043 0.7439 0.5021; 0.3333 0.6663 0.7511; 0.4997 0.9165 0.7509; 0.6670 0.0000 0.9996; 0.8333 0.2496 0.0013; 0.6657 0.1662 0.2493; 0.8333 0.4153 0.2501; 0.6720 0.9997 0.5025; 0.8333 0.2490 0.5000; 0.6669 0.1669 0.7512; 0.8333 0.4159 0.7510; 0.6672 0.4999 0.0003; 0.8333 0.7500 0.0008; 0.6684 0.6649 0.2503; 0.8333 0.9165 0.2502; 0.6691 0.4996 0.5012; 0.8333 0.7498 0.5003; 0.6676 0.6663 0.7512; 0.8333 0.9161 0.7515", "Hf": "0.3334 0.0005 0.4701", "N": "0.9963 0.0001 0.1900; 0.1638 0.2545 0.1903; 0.0014 0.1660 0.4420; 0.1647 0.4208 0.4418; 0.9997 0.0002 0.6929; 0.1660 0.2509 0.6926; 0.9998 0.1668 0.9418; 0.1667 0.4176 0.9416; 0.9982 0.4996 0.1912; 0.1640 0.7457 0.1903; 0.9970 0.6638 0.4417; 0.1481 0.9064 0.4403; 0.9993 0.4997 0.6923; 0.1663 0.7491 0.6927; 0.9992 0.6663 0.9416; 0.1672 0.9166 0.9422; 0.5028 0.2545 0.1903; 0.3333 0.1873 0.4402; 0.5020 0.4209 0.4418; 0.3334 0.0002 0.6875; 0.5006 0.2509 0.6927; 0.3333 0.1666 0.9422; 0.4999 0.4176 0.9416; 0.3333 0.5007 0.1924; 0.5027 0.7457 0.1903; 0.3333 0.6681 0.4420; 0.5186 0.9063 0.4403; 0.3333 0.5001 0.6913; 0.5004 0.7491 0.6927; 0.3333 0.6665 0.9417; 0.4995 0.9167 0.9422; 0.6704 0.0001 0.1900; 0.8333 0.2491 0.1925; 0.6651 0.1660 0.4420; 0.8333 0.4146 0.4418; 0.6670 0.0002 0.6930; 0.8333 0.2495 0.6912; 0.6669 0.1669 0.9418; 0.8333 0.4159 0.9419; 0.6685 0.4996 0.1912; 0.8333 0.7499 0.1921; 0.6696 0.6638 0.4417; 0.8333 0.9162 0.4418; 0.6674 0.4997 0.6923; 0.8333 0.7501 0.6915; 0.6674 0.6663 0.9416; 0.8333 0.9161 0.9414", "C": "0.3333 0.0005 0.2127"}}, "run_times": ["one phase's search with PET-MAD, and its r²SCAN+rVV10 relaxations in our DFT code, 6 runs (96 atoms): 190 to 367 s each on 8 vCPUs (AMD EPYC 9755, Intel Xeon).", "one route's r²SCAN+rVV10 relaxations and elastic bands in our DFT code, with starts and steps from PET-MAD (96 atoms): 502 s on 8 vCPUs (AMD EPYC 9755).", "r²SCAN+rVV10 single points in our DFT code, with a search for lower electronic states and Bader charges (96 atoms): 466 s on 8 vCPUs (AMD EPYC 9755).", "the phases, bands and saddle relaxed again in r²SCAN, in our DFT code, with steps from PET-MAD (96 atoms): 364 s on 8 vCPUs (AMD EPYC 9755).", "r²SCAN single points in our DFT code, with a search for lower electronic states (96 atoms): 189 s on 8 vCPUs (AMD EPYC 9755).", "the phases, bands and saddle relaxed again in PBEsol, in our DFT code, with steps from PET-MAD (96 atoms): 252 s on 8 vCPUs (AMD EPYC 9755).", "PBEsol single points in our DFT code, with a search for lower electronic states (96 atoms): 56 s on 8 vCPUs (AMD EPYC 9755).", "the phases, bands and saddle relaxed again in LDA, in our DFT code, with steps from PET-MAD (96 atoms): 234 s on 8 vCPUs (AMD EPYC 9755).", "LDA single points in our DFT code, with a search for lower electronic states (96 atoms): 54 s on 8 vCPUs (AMD EPYC 9755).", "HSE06 single points in our DFT code, with a search for lower electronic states (96 atoms): 33 s on one H100."]}